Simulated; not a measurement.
{"formula": "Na2CuMnBr6", "space_group": "P1", "property": "band gap", "method": {"name": "HSE06, without phonons or spin–orbit coupling", "program": "dft", "known_error": "In our tests on 44 magnetic insulators of 3d metals, HSE06 missed the measured gap, mostly an edge of absorption, by 0.7 eV on average, and was usually too wide."}, "notes": ["The least direct gap is taken within one spin.", "Coordinates of k are in the reciprocal axes of the conventional cell.", "The remaining notes are on the crystal's structure and ground state.", "r²SCAN binds monovalent Cu in halides too weakly against divalent Cu and the metal, by 0.3 to 0.5 eV for each Cu atom in our tests against measurement. So it makes the real CuCl, CuBr and CuI unstable, and halides with less Cu too stable.", "r²SCAN+U+rVV10 can choose the wrong magnetic order, or give one to a crystal that really has none."], "caution": "The crystal's structure or ground state is in some doubt; see the notes after the results.", "structure": {"cell": {"a": 6.696, "b": 7.428, "c": 11.911, "alpha": 98.73, "beta": 90.25, "gamma": 109.34}, "sites": [["Na", "1a", 0, 0, 0], ["Na", "1a", 0.0303, 0.5503, 0.1675], ["Na", "1a", 0.3109, 0.5963, 0.7672], ["Na", "1a", 0.5803, 0.1651, 0.5143], ["Cu", "1a", 0.0342, 0.0726, 0.3296], ["Cu", "1a", 0.5524, 0.0995, 0.8208], ["Mn", "1a", 0.047, 0.1194, 0.6625], ["Mn", "1a", 0.5172, 0.0183, 0.1656], ["Br", "1a", 0.2578, 0.7691, 0.9985], ["Br", "1a", 0.2712, 0.257, 0.199], ["Br", "1a", 0.2743, 0.8785, 0.3332], ["Br", "1a", 0.2959, 0.368, 0.5462], ["Br", "1a", 0.2983, 0.2683, 0.8679], ["Br", "1a", 0.3052, 0.9075, 0.6573], ["Br", "1a", 0.727, 0.2325, 0.0145], ["Br", "1a", 0.7451, 0.7917, 0.1632], ["Br", "1a", 0.7507, 0.8699, 0.7864], ["Br", "1a", 0.8153, 0.2854, 0.3248], ["Br", "1a", 0.8287, 0.9065, 0.4768], ["Br", "1a", 0.8376, 0.3614, 0.7212]], "relaxed_in": "r²SCAN+U+rVV10 (U = 1.7 eV on Mn)", "starting_structure": "a calculated one from the Alexandria database"}, "values": {"band_gap_eV": 1.74, "gap_type": "indirect", "valence_top_at": "Γ", "conduction_bottom_at": "zone-boundary point k = (0.5, −0.5, 0.5)", "least_direct_gap_eV": 1.8, "least_direct_gap_at": "Γ", "sizes_of_the_largest_moments_within_atomic_spheres_μB": {"Mn": 4.53, "Cu": 0.58}}, "ground_state": {"method": "r²SCAN+U+rVV10", "program": "dft", "energy_above_hull_meV_per_atom": 50, "band_gap_eV": 0.71, "magnetic_order": "ferrimagnetic", "kind_of_order_is_decided_in_this_method": false}, "notes_on_the_results": {"notes": ["Both edges belong to the majority spin.", "The remaining notes are on the crystal's structure and ground state.", "The crystal's relaxation began in space group R3 with 10 atoms in the primitive cell, and didn't keep that symmetry.", "The magnetic order is undecided, since an order that lay near or below parallel spins in rougher runs has no final run on this structure."]}, "run_times": {"this_property": ["HSE06 single point with band energies (20 atoms, 18 k-points, bands at 6 k-points, spin-polarised): 2.2 min on 32 vCPUs (Intel Xeon)."]}}